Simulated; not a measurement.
{"material": "amorphous Ge₂₂Te₅₅Se₂₃", "nominal_atomic_percent": {"Ge": 22.0, "Se": 23.0, "Te": 55.0}, "how_its_cells_were_made": "A learned potential (a NEP) cooled 6 melts of about 100 atoms (starting temperature 1200 K) at 0.7 K/ps, under 0.3 GPa, and another, PET-MAD, annealed them. VASP, in r²SCAN+rVV10 without spin, then relaxed each glass's atoms and volume at 0 K. The melts were cooled under a load, which was chosen to bring six trial glasses near their measured densities. So fast a quench leaves more disorder than a real glass has, and the composition may really crystallise or unmix.", "cell": "Number 3 of 6. One cell's values scatter about the glass's.", "atoms_in_the_cell": {"Ge": 22, "Se": 23, "Te": 55}, "structure": {"method": "A learned potential's quench, last relaxed in r²SCAN+rVV10 by our DFT code.", "cubic_cell_side_angstrom": 14.984, "positions_angstrom": {"Ge": [[4.49, 8.05, 6.88], [12.39, 7.46, 6.96], [11.63, 4.22, 6.0], [4.49, 9.14, 11.3], [14.03, 10.98, 8.09], [11.02, 5.49, 9.4], [9.2, 4.52, 12.18], [6.0, 6.43, 4.12], [0.77, 14.44, 8.6], [9.7, 9.46, 12.06], [8.99, 13.22, 13.87], [6.73, 3.83, 1.77], [6.19, 11.9, 12.64], [2.23, 2.75, 13.35], [11.99, 0.06, 0.77], [3.82, 9.98, 14.58], [7.6, 6.62, 10.66], [0.99, 11.32, 11.3], [4.46, 1.09, 3.12], [1.91, 0.37, 5.83], [11.15, 1.37, 7.57], [2.13, 8.78, 1.99]], "Se": [[7.93, 6.4, 13.01], [10.1, 2.4, 5.65], [1.52, 9.32, 14.71], [11.89, 9.83, 7.29], [4.24, 0.35, 5.37], [4.13, 7.84, 4.49], [3.98, 12.1, 13.55], [11.46, 5.11, 11.87], [12.31, 14.27, 7.32], [0.84, 13.32, 6.47], [4.4, 9.56, 1.86], [14.04, 7.03, 5.28], [1.72, 1.53, 7.89], [13.85, 10.65, 10.6], [4.92, 5.22, 2.39], [2.12, 9.17, 11.17], [5.17, 8.41, 13.46], [10.39, 6.25, 6.41], [1.03, 9.91, 3.77], [7.99, 4.34, 10.09], [13.16, 6.78, 9.08], [5.92, 10.84, 10.51], [1.67, 6.48, 2.34]], "Te": [[0.59, 1.2, 3.77], [11.34, 7.13, 14.74], [6.91, 1.88, 3.44], [3.03, 10.21, 7.44], [12.85, 3.26, 8.15], [11.09, 13.26, 4.79], [13.82, 12.99, 2.77], [8.54, 9.9, 5.09], [4.66, 11.56, 4.67], [14.89, 14.8, 13.04], [11.13, 13.19, 12.36], [6.35, 12.94, 2.93], [9.05, 4.96, 2.3], [3.35, 1.53, 11.32], [5.8, 12.07, 7.16], [11.53, 2.33, 2.32], [0.64, 6.37, 13.34], [4.15, 3.83, 6.25], [10.41, 10.81, 1.72], [13.45, 14.74, 9.73], [8.99, 2.42, 13.71], [8.66, 12.6, 6.14], [7.04, 14.33, 12.5], [0.05, 3.88, 12.32], [5.17, 7.12, 9.79], [12.85, 11.42, 0.49], [2.55, 2.88, 2.73], [0.6, 8.86, 7.46], [1.69, 5.09, 9.56], [5.82, 2.95, 14.44], [12.9, 11.13, 4.88], [11.35, 8.28, 2.3], [12.93, 3.36, 0.14], [4.09, 3.98, 10.37], [6.55, 5.1, 6.34], [5.47, 14.44, 8.66], [9.44, 14.22, 1.21], [2.49, 5.95, 6.96], [2.46, 13.13, 10.14], [1.59, 12.29, 3.08], [3.66, 4.75, 14.22], [7.26, 8.68, 7.18], [7.95, 10.81, 14.26], [4.4, 14.15, 1.39], [9.44, 8.11, 9.56], [0.55, 12.24, 13.8], [14.48, 6.56, 0.89], [13.06, 4.94, 3.94], [8.07, 7.55, 2.98], [1.43, 1.04, 0.17], [7.21, 1.36, 7.79], [9.94, 11.61, 10.47], [11.67, 1.58, 13.35], [9.38, 0.99, 9.47], [12.23, 9.22, 13.16]]}}, "density": {"method": "The volume that VASP's r²SCAN+rVV10 gave after the learned potential's quench.", "known_error": "It was about 4% under the measured density in 32 chalcogenide glasses and films.", "g_per_cm3": 5.15}, "thermal_conductivity": {"method": "Calculated by the harmonic theory of Allen and Feldman, in r²SCAN+rVV10 without spin, by our plane-wave PAW DFT code. That relaxed the cell's atoms again at its volume, to 0.003 eV/Å, and found its force constants by perturbation theory, at 300 eV and Γ. They were interpolated to 4×4×4 wavevectors. The long-ranged forces of the Born charges are left out in this cell, where the filled and empty levels at that k-point, which may be a defect's, lie within 0.5 eV, and the levels there are smeared by 0.05 eV. A mode's diffusivity sums its couplings to the others by the heat flux, and we gave that sum's delta function a Gaussian's standard deviation of 0.3 meV, which is four spacings of the lower half of the modes. The modes have Bose–Einstein statistics, and the structure is frozen at every temperature. Anharmonicity, the long free paths of sound waves, any electrons' heat and a film's interfaces are left out.", "known_error": "It usually reads low, and it failed its check on changes. For about 35 chalcogenide glasses and films at room temperature, it gave a median of about 0.75 of the measured value, and 0.6 to 1.15 for eight in ten. Most bulk selenides read about 0.7, as did Ge₂Sb₂Te₅, the best-measured film, while one laboratory's films and two Te-rich glasses mostly read high. It followed the changes among bulk Ge–Ga–Se glasses, but among like tellurides it did worse than assuming none. Other temperatures are unchecked, and many such glasses soften or crystallise below 600 K.", "cautions": ["Some of these results are doubtful; see the notes after them."], "at_300_k_w_per_m_k": 0.122, "along_x_y_and_z_at_300_k_w_per_m_k": [0.121, 0.124, 0.121], "by_temperature_w_per_m_k": {"100 K": 0.115, "150 K": 0.119, "200 K": 0.121, "250 K": 0.122, "300 K": 0.122, "400 K": 0.123, "500 K": 0.123, "600 K": 0.123}, "notes_on_the_results": {"cautions": ["In this cell, some interpolated modes away from Γ are imaginary, and are left out."]}}, "run_times": ["r²SCAN+rVV10 relaxation, perturbation theory and Allen–Feldman sums in our DFT code (100 atoms): 2,923 s on 16 vCPUs (AMD EPYC)."]}